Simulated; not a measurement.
{"formula": "Ni5GeSe2", "space_group": "I4/mmm", "property": "orbital make-up of the electronic states", "method": {"name": "r²SCAN+rVV10, with Löwdin's projections of the states", "program": "our DFT code", "known_error": "In our tests on 61 crystals, our DFT code and VASP agreed within 0.05 eV on a centre and 1 point on a share nine times in ten, but another choice of orbitals often changes a share by 10 to 60% of itself, and typically moves a centre by 0.1 eV, or by 0.3 for an early metal's d and 0.7 for a metal's p."}, "notes": ["Our DFT code projects the states on free atoms' orbitals, made orthogonal by Löwdin's method, and our own script averages over energy, so counts and shares are approximate.", "A shell's centre is the mean energy of the middle 80% of its filled states, over all its element's atoms, and its marks are the means around their 10% and 90% points. Its count includes its share of the bonds, so a formally empty shell has one too.", "Energies are from the Fermi level, and states are counted down to −12 eV, or −17 for Ge 4s, Ge 4p and Se 4p. A shell may have gaps between its marks, so its centre is a mean and needn't be a level. Weight in a distant band can pull a mark far out, and the centre too.", "Densities of states are of both spins, and are converged to about 5%, except beside narrow peaks and in dips. Those at the Fermi level are averaged over about 0.1 eV, so beside a steep edge they take in its tail.", "The rest of the states lies in shells that aren't named, such as most elements' outer s, or in no orbital, as between the atoms. Most metals' empty p shells aren't projected on, so their neighbours' counts and shares take in part of that weight.", "These states are calculated without spin–orbit coupling, which would split Se 4p."], "caution": "The crystal's structure or ground state is in some doubt; see the notes after the results.", "values": {"filled_shells": {"Ni 3d": {"electrons_per_atom": 8.8, "centre_eV": -2.32, "lower_mark_eV": -4.4, "upper_mark_eV": -1.0}, "Ge 4s": {"electrons_per_atom": 1.5, "centre_eV": -10.29, "lower_mark_eV": -11.8, "upper_mark_eV": -4.0}, "Ge 4p": {"electrons_per_atom": 3.1, "centre_eV": -5.17, "lower_mark_eV": -7.2, "upper_mark_eV": -2.5}, "Se 4p": {"electrons_per_atom": 4.4, "centre_eV": -4.23, "lower_mark_eV": -6.3, "upper_mark_eV": -1.2}}, "states_at_the_fermi_level_per_eV_per_atom": 0.43, "mean_states_per_eV_per_atom_in_ranges_from_the_fermi_level": {"−1.5 to 0 eV": 1.14, "−0.3 to 0 eV": 0.41, "0 to 0.3 eV": 0.56, "0 to 1.5 eV": 0.54}, "shares_at_the_fermi_level_percent": {"Ni 3d": 72, "Se 4p": 21, "Ge 4p": 4, "the rest": 3}, "states_at_the_fermi_level_per_eV_per_atom_of_its_element": {"Ni 3d": 0.5, "Ge 4s": 0.007, "Ge 4p": 0.14, "Se 4p": 0.36}}, "structure": {"cell": {"a": 3.576, "c": 17.91}, "sites": [["Ni", "2a", 0, 0, 0], ["Ni", "8g", 0, 0.5, 0.0963], ["Ge", "2b", 0, 0, 0.5], ["Se", "4e", 0, 0, 0.1785]], "relaxed_in": "r²SCAN+rVV10", "starting_structure": "a calculated one from the Open Quantum Materials Database"}, "ground_state": {"method": "r²SCAN+rVV10", "program": "our DFT code", "energy_above_hull_meV_per_atom": 0, "magnetic_order": "antiferromagnetic"}, "notes_on_the_results": {"notes": ["Within 1.5 eV of the Fermi level the density of states, per eV and atom and averaged over about 0.1 eV, is highest (2.78) at −1.40 eV. It stays above half of that from −2.18 to −1.07 eV, which reaches beyond those 1.5 eV. Within 1.5 eV of the Fermi level it is lowest (0.13) at the upper end of that range.", "The remaining notes are on the crystal's structure and ground state.", "DFT often gives a metal weak moments that the real one lacks, so this one's may not be real."]}, "run_times": {"this_property": ["Our DFT code, r²SCAN+rVV10 single point with density of states (8 atoms, 10×10×10 k-mesh, 19×19×19 k-mesh for the density of states, spin-polarised): 2.9 min on 16 vCPUs (AMD EPYC)."]}}